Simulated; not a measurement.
{"formula": "Sc8PdZn2", "space_group": "C2/m", "property": "electric field gradients and quadrupole couplings", "method": {"name": "r²SCAN", "program": "our DFT code", "known_error": "In our tests on 74 crystals, none a known magnet or with a U, 83 quadrupole couplings lay typically 10% from the measured ones, but small ones can be far off, and in four salts with nearly degenerate d orbitals Fe's Mössbauer splittings were mostly 1.6 to 3 times too large."}, "notes": ["The gradients are for atoms at rest. Vzz is the tensor's principal value of largest size. A coupling is the size of eQVzz/h, for the isotope's tabulated quadrupole moment Q (Stone, IAEA, INDC(NDS)-0833, 2021). A site's number counts its element's sites in the structure's order.", "The gradient at Pd is what is left of large parts that cancel. In our repeats of gradients over 0.3 × 10²¹ V/m² that passed our other checks, our DFT code's and VASP's sizes differed by over a quarter at 3 of 36 sites of Pd and 12 of 55 of Pt.", "The gradients are those of the magnetic state, whose order, uneven filling of the orbitals or slight distortion can give a site a gradient or an asymmetry that the structure's symmetry forbids. Where it makes a site's atoms differ, the largest is given. An NQR line leaves out the hyperfine field of that order, which would split it."], "caution": "Some of these results are doubtful; see the notes after them.", "structure": {"cell": {"a": 16.216, "b": 4.802, "c": 6.405, "beta": 110.37}, "sites": [["Sc", "4i", 0.0922, 0, 0.4485], ["Sc", "4i", 0.1653, 0, 0.9675], ["Sc", "4i", 0.3034, 0, 0.6975], ["Sc", "4i", 0.476, 0, 0.2207], ["Pd", "2a", 0, 0, 0], ["Zn", "4i", 0.3212, 0, 0.2977]], "relaxed_in": "r²SCAN", "starting_structure": "a calculated one from the Alexandria database"}, "values": {"sites": {"Sc1": {"Vzz_1e21_V_per_m2": -0.86, "asymmetry": 0.66, "Vzz_axis": "at 15° to its shortest bond (to Pd)", "isotope": "45Sc", "quadrupole_coupling_size_MHz": 4.58, "highest_NQR_line_MHz": 0.938}, "Sc2": {"Vzz_1e21_V_per_m2": -2.41, "asymmetry": 0.23, "Vzz_axis": "towards a neighbouring Pd", "isotope": "45Sc", "quadrupole_coupling_size_MHz": 12.8, "highest_NQR_line_MHz": 2.73}, "Sc3": {"Vzz_1e21_V_per_m2": -1.37, "asymmetry": 0.21, "Vzz_axis": "at 48° to its shortest bond (to Zn)", "isotope": "45Sc", "quadrupole_coupling_size_MHz": 7.3, "highest_NQR_line_MHz": 1.56}, "Sc4": {"Vzz_1e21_V_per_m2": 1.85, "asymmetry": 0.16, "Vzz_axis": "at 64° to its shortest bond (to Zn)", "isotope": "45Sc", "quadrupole_coupling_size_MHz": 9.82, "highest_NQR_line_MHz": 2.1}, "Pd": {"Vzz_1e21_V_per_m2": -4.84, "asymmetry": 0.55, "isotope": "105Pd", "quadrupole_coupling_size_MHz": 77.3, "highest_NQR_line_MHz": 22.0}, "Zn": {"Vzz_1e21_V_per_m2": -4.23, "asymmetry": 0.29, "isotope": "67Zn", "quadrupole_coupling_size_MHz": 12.5, "highest_NQR_line_MHz": 3.69}}}, "ground_state": {"method": "r²SCAN", "program": "our DFT code", "energy_above_hull_meV_per_atom": 65, "magnetic_order": "ferromagnetic"}, "notes_on_the_results": {"notes": ["At Pd and Zn, a coarser mesh of k-points may change the gradient by up to a quarter, or by 0.04 × 10²¹ V/m² where it is small.", "The remaining notes are on the crystal's structure and ground state.", "DFT often gives a metal weak moments that the real one lacks, so this one's may not be real."]}, "run_times": {"this_property": ["Our DFT code, r²SCAN single point with electric field gradients, 2 runs (11 atoms, spin-polarised): 56 s (384 k-points) and 2.1 min (960 k-points) on 16 vCPUs."]}}